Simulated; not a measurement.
{"formula": "BaMgMnF7", "space_group": "P2_1/c", "property": "surface energy and band edges", "of": {"face": "(1 0 -3)", "termination": "half a plane of BaMgMnF7, with BaMgMnF7 at 1.36 Å and BaMgMnF7 at 2.77 Å beneath it as cut"}, "method": {"name": "r²SCAN+U (U = 1.7 eV on Mn) on a slab", "program": "dft", "known_error": "Magnets with a gap are untested, and on ten faces of other crystals ionisation energies were on average 0.8 eV too low in r²SCAN and 0.4 eV off in HSE06, and up to 1.7 and 1.1 too low. No slab in those tests had a U."}, "notes": ["The slab was started in the crystal's magnetic order, and no other was tried at the face.", "The band edges are the crystal's own, and leave out the face's states in the gap.", "The moments are sizes, for each element's outermost atoms, however deep those lie. Each is within a sphere whose radius is about 0.4 of its atom's shortest bond, so a change in that bond at the face changes the value by that alone.", "The cut leaves half of one plane on each side, and a face that ends in a whole plane can have very different values.", "The slab is bare and stoichiometric. A learned potential (PET-OMat) chose its cut and starting positions, from which r²SCAN+U relaxed it, with its middle held. A reconstruction may have been missed.", "The remaining notes are on the crystal's structure and ground state.", "In our tests on five chlorides and bromides, the gap in r²SCAN with a U was up to 1.5 eV too narrow. We have tested no fluoride, whose gap may be several eV too narrow.", "r²SCAN+U can choose the wrong magnetic order, or give one to a crystal that really has none."], "caution": "Some of these results are doubtful; see the notes after them.", "structure": {"cell": {"a": 5.669, "b": 9.817, "c": 9.404, "beta": 93.68}, "sites": [["Ba", "4e", 0.2283, 0.1846, 0.4988], ["Mg", "4e", 0.1938, 0.6014, 0.3106], ["Mn", "4e", 0.3082, 0.611, 0.6888], ["F", "4e", 0.0239, 0.7225, 0.7576], ["F", "4e", 0.1192, 0.5404, 0.1224], ["F", "4e", 0.1265, 0.0459, 0.1326], ["F", "4e", 0.2426, 0.6861, 0.509], ["F", "4e", 0.3698, 0.0583, 0.8753], ["F", "4e", 0.3842, 0.5431, 0.8642], ["F", "4e", 0.469, 0.7182, 0.2537]], "relaxed_in": "r²SCAN+U (U = 1.7 eV on Mn)", "starting_structure": "a calculated one from the Materials Project", "slab": {"atoms": 240, "thickness_A": 16.9, "surface_cell": {"a": 9.82, "b": 18.9, "gamma": 90.0}}}, "values": {"surface_energy_J_per_m2": 0.6, "ionisation_energy_eV": 7.23, "electron_affinity_eV": 5.41, "gap_at_face_eV": 1.49, "filled_surface_states_above_valence_top_eV": 0.32, "tensile_surface_stress_averaged_over_directions_N_per_m": 0.3, "outer_atoms_move_out_from_slab_middle_A": {"F": {"least": -0.4, "greatest": 0.33}, "Ba": -0.21, "Mn": -0.48, "Mg": -0.61}, "moment_within_spheres_of_topmost_atoms_μB": {"Mn": 3.18}, "their_moment_within_spheres_in_the_crystal_μB": {"Mn": 3.24}}, "ground_state": {"method": "r²SCAN+U", "program": "dft", "energy_above_hull_meV_per_atom": 15, "magnetic_order": "ferromagnetic", "kind_of_order_is_decided_in_this_method": false}, "notes_on_the_results": {"notes": ["A calculation of the band edges in HSE06 failed.", "The cut breaks 14.0 Ba–F (2.74 to 3.26 Å), 4.3 Mg–F (1.89 to 2.05 Å) and 2.2 Mn–F (1.86 to 2.03 Å) bonds per nm², for the two new faces together.", "In the slab's middle, the orbitals that have a U started from the crystal's own filling. Near its faces they went on from a thinner slab's, which had started from that too. The free atoms were slightly shaken. Some or all of the outer Mn ions ended in another filling than the crystal's. The outer ions' other fillings weren't searched, and one may lie lower.", "Another cut of this face, which the learned potential puts about as low or lower, wasn't calculated to the end or failed a check.", "The remaining notes are on the crystal's structure and ground state.", "The magnetic order is undecided, since the lowest states are too close to rank with confidence.", "The gap depends on the order: in r²SCAN+U and on the same k-points, another state, with opposed spins and no net moment, has a gap that is 0.08 eV wider."]}, "run_times": {"this_property": ["The learned potential PET-OMat, first guess at the structure, which DFT may not use (40 atoms): 14 s on 4 vCPUs (AMD EPYC).", "The learned potential PET-OMat, screening and relaxations of candidate slabs, 7 runs: from 10 s (at most 96 atoms) to 16 min (at most 200 atoms, 11 faces) on 16 vCPUs (AMD EPYC), summing to 30 min.", "r²SCAN+U relaxation in a fixed cell, 15 runs (spin-polarised): from 60 s (40 atoms, 28 k-points, 6 steps) to 22 min (120 atoms, 4 k-points, cell with vacuum, 24 steps) on 16 vCPUs, summing to 2.1 h.", "r²SCAN+U relaxation in a fixed cell (240 atoms, 6 k-points, spin-polarised, cell with vacuum, 9 steps): 38 min on 32 vCPUs (Intel Xeon).", "r²SCAN+U single point, 21 runs (spin-polarised): from 24 s (40 atoms, 36 k-points) to 22 min (240 atoms, 6 k-points, cell with vacuum) on 16 vCPUs, summing to 1.7 h.", "r²SCAN+U single point with band energies, 7 runs (spin-polarised): from 17 s (40 atoms, 16 k-points, bands at 1 k-point) to 55 min (240 atoms, 6 k-points, bands at 10 k-points, cell with vacuum) on 16 vCPUs, summing to 2.8 h.", "HSE06 single point with band energies (40 atoms, 16 k-points, bands at 3 k-points, spin-polarised): 77 s on 32 vCPUs (Intel Xeon).", "HSE06 single point, 4 runs (spin-polarised, cell with vacuum): from 65 min to 1.8 h (both of those: 120 atoms, 2 k-points) on 32 vCPUs, summing to 5.8 h.", "HSE06 single point, out of memory (160 atoms, 2 k-points, spin-polarised, cell with vacuum): 31 s on 16 vCPUs (Intel Xeon).", "Together these used 320 vCPU-hours.", "These runs were for 6 cuts of its faces together."]}}